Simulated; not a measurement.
{"formula": "SiC", "space_group": "F-43m", "property": "relaxed structure and ground state", "method": {"name": "r²SCANh", "program": "dft", "in_general": "The crystal is relaxed with density functional theory in a plane-wave PAW code, using r²SCANh, a hybrid of r²SCAN with a tenth of exact exchange, with spin. DFT starts from a learned potential's guess (PET-MAD or PET-OMat) where that lies near the starting structure, and from the starting structure too where the guess goes far. A few collinear magnetic orders are tried wherever a moment survives, and the relaxation keeps the starting symmetry unless such an order lowers it. All this is at 0 K, for perfectly ordered crystals, without zero-point energy, spin–orbit coupling, a Hubbard U or long-range dispersion forces. Here r²SCAN relaxes each crystal first and searches its magnetic orders. r²SCANh then relaxes it again on a coarser k-mesh, and its energy is corrected to the usual mesh by the change that r²SCAN shows between the two. That leaves an error of about 2 meV per atom in an insulator, and up to 20 in a metal. Where both functionals give a crystal no moments and a gap of over 0.15 eV, and r²SCAN shows that the coarser mesh displaces its structure, that is corrected in the same way."}, "structure": {"cell": {"a": 4.348}, "sites": [["Si", "4a", 0, 0, 0], ["C", "4c", 0.25, 0.25, 0.25]], "relaxed_in": "r²SCANh", "starting_structure": "a measured one from the Crystallography Open Database", "before_relaxation": {"space_group": "F-43m", "cell": {"a": 4.358}, "sites": [["Si", "4a", 0, 0, 0], ["C", "4c", 0.25, 0.25, 0.25]]}}, "values": {"volume_Å3_per_atom": 10.28, "density_g_per_cm3": 3.24, "formation_energy_eV_per_atom": -0.316, "band_gap_eV": 2.28, "least_direct_gap_eV": 5.74, "magnetic_order": "none"}, "measured": ["Measured at an unlisted temperature: a = 4.358 Å (Burdick and Owen, Journal of the American Chemical Society, 1918; COD 1011031). Cells that old were often given in kX units, and so may be 0.2% too short. The relaxed volume is 0.7% smaller."], "notes_on_the_results": {"notes": ["Relaxed SiC: space group F-43m, 2 atoms in the primitive cell, 10.28 Å³ per atom, 3.24 g/cm³", "Neighbours: Si has 4 C at 1.88 Å [SiC₄ tetrahedron]. C has 4 Si at 1.88 Å. The shortest Si–Si distance is 3.07 Å.", "Formation energy: −0.316 eV per atom, from Si (space group Fd-3m) and graphite (space group P6_3/mmc).", "Magnetism: no moments.", "r²SCAN had relaxed the crystal to 10.33 Å³ per atom.", "Band gap (r²SCANh): 2.28 eV, indirect, from Γ to X. The least direct gap is 5.74 eV, at X. On this structure r²SCAN's gap is 1.71 eV, and its least direct gap is 5.05 eV."]}, "run_times": {"this_calculation": ["r²SCAN single point, 4 runs (2 atoms): from 1 s (12×12×12 k-mesh) to 2 s (432 k-points, spin-polarised) on 4 vCPUs, summing to 5 s.", "r²SCAN relaxation (2 atoms, 432 k-points, 4 steps): 1 s on 4 vCPUs (Intel Xeon 6975P-C).", "r²SCANh relaxation (2 atoms, 6×6×6 k-mesh, 4 steps): 7 s on 16 vCPUs (Intel Xeon).", "r²SCAN single point with band energies, 4 runs (2 atoms, 432 k-points): from 1 s (bands at 108 k-points) to 1 s (bands at 4 k-points) on 4 vCPUs (Intel Xeon), summing to 4 s.", "r²SCANh single point with band energies (2 atoms, 432 k-points, bands at 1 k-point): 4 s on 16 vCPUs (Intel Xeon).", "Together these used 3.6 vCPU-minutes."]}}